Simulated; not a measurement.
{"formula": "Li3NpO4", "space_group": "I4/mmm", "property": "magnetic ground state among collinear orders", "method": {"name": "r²SCAN+U (U = 1 eV on Np)", "program": "dft", "known_error": "Our tests don't give its error for the magnetic order of a compound of Np or Pu, and it can choose the wrong order, or give one to a crystal that really has none."}, "notes": ["The moments are spins alone, and a site's is that within a sphere whose radius is about 0.4 of its atom's shortest bond.", "A label such as O2 counts that element's sites, in the structure's order.", "The values with spin–orbit coupling rest on a further run, with no atom moved and the spins started along c. All the others leave it out. A small change in an actinide's spin doesn't show that the coupling matters little.", "The moments on neptunium are the spins alone, without the orbital moment, which opposes the spin and is usually as large or larger. The real moments on neptunium, and their order, may be quite different, or they may vanish.", "With spin–orbit coupling a gap in r²SCAN+U is usually too narrow, so it needn't be nearer the real one than the gap without."], "caution": "Some of these results are doubtful; see the notes after them.", "structure": {"cell": {"a": 4.487, "c": 8.275}, "sites": [["Li", "2a", 0, 0, 0], ["Li", "4d", 0, 0.5, 0.25], ["Np", "2b", 0, 0, 0.5], ["O", "4c", 0, 0.5, 0], ["O", "4e", 0, 0, 0.2618]], "relaxed_in": "r²SCAN+U (U = 1 eV on Np)", "starting_structure": "a guess, made by putting other elements into another crystal's structure, and relaxing or resizing it with learned potentials"}, "values": {"magnetic_order": "antiferromagnetic", "kind_of_order_is_decided_in_this_method": true, "net_moment_μB_per_formula_unit": 0.0, "site_moments_μB": {"Np": [1.71, -1.71], "O2": [0.09, -0.09]}, "with_spin_orbit": {"sizes_of_spin_moments_μB": {"Np": 1.61}}, "without_it_on_the_same_k_points": {"sizes_of_spin_moments_μB": {"Np": 1.71}}, "list_of_orders": [{"order": "the ground state's order (spins opposed in all of the Np–Np pairs at 4.49 Å, none at 5.18 Å and all at 5.21 Å)", "energy_meV_per_magnetic_atom": -6.1}, {"order": "spins opposed in all of the Np–Np pairs at 4.49 Å, all at 5.18 Å and none at 5.21 Å", "energy_meV_per_magnetic_atom": -5.9}, {"order": "spins opposed in half of the Np–Np pairs at 4.49 Å, none at 5.18 Å and half at 5.21 Å", "energy_meV_per_magnetic_atom": -2.8}, {"order": "spins opposed in half of the Np–Np pairs at 4.49 Å, half at 5.18 Å and all at 5.21 Å", "energy_meV_per_magnetic_atom": -2.5}, {"order": "parallel spins", "energy_meV_per_magnetic_atom": 0}]}, "ground_state": {"method": "r²SCAN+U", "program": "dft", "energy_above_hull_meV_per_atom": 10}, "notes_on_the_results": {"notes": ["By their coarse meshes of k-points, the list's energies can be several meV off.", "Learned potentials relaxed some other structures of this formula and put them higher, and DFT didn't calculate them, so one may still be lower.", "Spins are opposed in all of the Np–Np pairs at 4.49 Å and in half at 5.21 Å. The spins form alternating (110) layers, 3.2 Å apart. The pairs that O bridges at over 140° are Np–O–Np at 4.49 Å (180°), all opposed.", "This is the lowest state found from eight collinear starts. The list's distances and energies, per Np, are from rougher runs with fewer k-points, on the structure relaxed from parallel spins. With the two compared states relaxed and with the full k-points, this state lies 6.0 meV per Np below parallel spins. The list leaves out further states, from −2.5 up.", "An order of the f orbitals strains the crystal by up to 0.6% and shifts atoms by up to 0.04 Å, which is averaged out in the structure that is given.", "The electrons with a U may settle in several states, and this is the lowest that a search found in this cell. The orbitals with a U have less symmetry than the starting structure, and the atoms were free to follow. A run that starts from free atoms' orbitals, with high parallel spins, ends instead in another insulating state. That lies 18 meV per atom above the lowest state that a search of the orbitals finds, with both on a starting guess that a learned potential had relaxed and DFT hadn't."]}}